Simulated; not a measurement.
{"material": "amorphous HfO₂", "defect": "Pt in place of Hf", "method": "These results are calculated by density functional theory, in the hybrid HSE06 unless a key names another functional. The film is modelled by 6 periodic cells, with no surface, which were chosen from 12 for a low energy and a wide gap. First the learned potential PET-MAD-S 1.6 quenched them from the melt at about 70 K/ps, with springs to keep hot anions from pairing. r²SCAN then aged each by keeping whichever of over 100 local disturbances lowered it, and r²SCAN+rVV10 relaxed it to zero stress. Plain r²SCAN then relaxed its atoms once more. Each site is a random Hf atom of a cell. The film only relaxes about the defect, and isn't melted or annealed with it, so an impurity that was there during growth may be bonded otherwise. Our plane-wave PAW DFT code relaxed each charge at fixed volume and spin, first in r²SCAN (500 eV) from distorted starts and from the neighbouring charges' structures, and then in HSE06 (450 eV) from the best of those, at Γ. Spin–orbit coupling and zero-point motion are left out. Charged cells have Kumagai and Oba's correction, and vertical levels that of Gake et al., both in our own code, with the film's dielectric constants from perturbation theory in r²SCAN, at Γ in one to three of its cells.", "known_error": "In our tests, mostly on vacancies, H and main-group guests in oxides and nitrides, a site's thermodynamic level in HSE06 moved by 0.05 eV in VASP at the same structures (root mean square), by 0.2 in a cell four times as large, and by 0.2 with 60% more starts, which moved a mean of six sites by 0.1. Most hardly moved, and a few by 1 eV or more. Those starts moved HSE06's vertical levels by 0.4 eV, and formation energies in both HSE06 and r²SCAN by 0.2, apart from two sites in Si₃N₄. Where we compared them, HSE06's gaps of such cells lay from about 1.5 eV under measured ones (SiO₂ and AlN) to about 1 over (Nb₂O₅), so whether a level near an edge is in a real film's gap isn't settled.", "check_against_measurements": "In HSE06, eleven vertical levels in amorphous oxides were 0.9 eV from measured absorption, photoemission and detrapping energies (root mean square), which misses our bar of 0.6, though an absorption also has the attraction that these leave out. The error in a change was 1.2 eV, against 2.1 for predicting none. HSE06's thermodynamic levels in two silicate glasses failed against redox potentials in melts: under 80% of pairs were in order, and changes were worse than predicting none. A melt compensates each charge and these cells don't, and the errors follow the defect's charge, by about 1 eV for each unit.", "definitions": "A level is the Fermi level at which two relaxed charges are equal in energy, whatever barrier lies between them. A vertical level keeps the atoms of its first charge, and has no attraction between electron and hole. Each method's edges are its own highest filled and lowest empty levels of the same cell with nothing added. They can be tail states, and they and the film's own traps can lie on the miscoordinated atoms that a fast quench leaves. U is the level at which a charge gains an electron less that at which it loses one. It is given only at sites where every carrier is on or beside the defect, and the spin on the Pt changes in both steps with no bond between anions made or broken, so its mean needn't be the difference of the mean levels. A carrier counts as spread if under about half of it lies in a sphere of 15 atoms' volume. So small a cell can't hold a shallow, hydrogen-like state. A state with no unpaired electron is spin-restricted. Each method has its own state of each charge, which is the lowest that it found, except that one with a spread carrier has to be 0.7 eV lower to count, and one with a carrier trapped elsewhere 0.5 eV. Charges that weren't tried can be lower, as the film itself can trap further carriers. A bond is any contact within 0.45 Å of the covalent radii's sum that no third atom bridges at over 80°. Formation energies have the Fermi level at the method's own valence edge, and exchange atoms with fcc Pt and hcp Hf. They leave out what the glass itself gained, where undoing the defect shows a gain. If the Pt held all the change, its formal valence would be the charge plus 4. An atom's spin or share is that in its Voronoi cell.", "charges_tried": ["+1", "0", "−1", "−2", "−3", "−4"], "site": "3 of 6", "place_angstrom": [5.06, 5.29, 9.14], "bonds_of_the_Hf_that_was_there_in_r2scan": "O at 2.01, O at 2.09, O at 2.10, O at 2.17, O at 2.18, O at 2.26, O at 2.26 Å", "the_host_cells_atoms_by_number_of_bonds_in_r2scan": {"Hf": {"5": 1, "6": 13, "7": 21, "8": 1}, "O": {"2": 1, "3": 49, "4": 21, "5": 1}}, "structure_before_relaxing_made_from_the_r2scan_host": {"lattice_angstrom": [[10.938, -0.028, -0.03], [-0.025, 11.198, -0.152], [-0.032, -0.155, 10.97]], "positions_angstrom": {"Hf1": [6.68, 6.66, 3.52], "Hf2": [5.98, 1.16, 1.39], "Hf3": [10.53, 9.28, 6.73], "Hf4": [8.79, 0.35, 9.76], "Hf5": [5.12, 8.15, 1.07], "Hf6": [2.03, 9.23, 1.51], "Hf7": [10.78, 1.2, 7.3], "Hf8": [0.88, 11.02, 4.26], "Hf9": [2.1, 4.07, 8.31], "Hf10": [7.64, 8.37, 9.2], "Hf11": [6.44, 10.15, 6.79], "Hf12": [2.28, 2.23, 1.56], "Hf13": [10.41, 8.07, 0.11], "Hf14": [1.04, 5.84, 5.53], "Hf15": [5.57, 2.1, 8.78], "Hf16": [10.15, 6.3, 8.27], "Hf17": [4.31, 5.18, 5.21], "Hf18": [4.87, 4.41, 1.29], "Hf19": [6.79, 6.37, 6.71], "Hf20": [10.22, 4.42, 2.96], "Hf21": [9.7, 7.99, 3.35], "Hf22": [2.2, 5.89, 10.92], "Hf23": [1.15, -0.02, 10.28], "Hf24": [4.48, 10.11, 9.85], "Hf25": [7.17, 3.62, 3.73], "Hf26": [3.73, 8.35, 4.34], "Hf27": [1.99, 2.65, 5.27], "Hf28": [8.8, 1.16, 4.87], "Hf29": [8.14, 5.59, 0.51], "Hf30": [3.17, 10.43, 6.83], "Hf31": [6.45, 10.24, 3.34], "Hf32": [9.12, 10.87, 1.59], "Hf33": [5.0, 1.33, 5.14], "Hf34": [8.44, 3.49, 8.12], "Hf35": [10.64, 3.07, 10.77], "O36": [4.13, 3.11, 4.81], "O37": [10.12, 0.3, 3.44], "O38": [2.72, 10.81, 8.86], "O39": [5.93, 8.7, 10.24], "O40": [3.45, 8.84, 10.97], "O41": [2.77, 8.72, 6.07], "O42": [6.44, 3.84, 8.11], "O43": [6.55, 6.6, 8.76], "O44": [6.88, 2.2, 5.1], "O45": [9.47, 10.98, 6.2], "O46": [2.85, 4.48, 1.15], "O47": [9.28, 4.02, 1.08], "O48": [10.67, 6.25, 3.95], "O49": [9.57, 6.83, 1.56], "O50": [7.49, 10.39, 8.51], "O51": [5.23, 0.78, 10.31], "O52": [7.72, 0.53, 11.42], "O53": [2.3, 9.81, 3.5], "O54": [0.19, 7.32, 6.65], "O55": [2.79, 6.46, 4.64], "O56": [10.61, 10.83, 8.56], "O57": [3.47, 7.97, 2.3], "O58": [5.57, 10.28, 1.34], "O59": [8.95, 9.64, -0.3], "O60": [5.37, 0.91, 7.2], "O61": [8.14, 7.46, 4.57], "O62": [7.1, 8.33, 7.02], "O63": [10.7, 9.17, 4.68], "O64": [1.09, 4.36, 10.06], "O65": [9.1, 3.02, 3.86], "O66": [0.47, 6.8, 9.77], "O67": [8.19, 9.33, 2.62], "O68": [4.89, 10.07, 5.2], "O69": [5.29, 7.09, 5.11], "O70": [1.27, 7.32, 1.15], "O71": [0.41, 4.92, 7.39], "O72": [1.51, 1.97, 10.61], "O73": [8.54, 5.43, 7.22], "O74": [4.37, 6.29, 0.14], "O75": [7.69, 0.67, 2.88], "O76": [10.01, 2.09, 9.04], "O77": [4.01, 3.38, 8.98], "O78": [9.32, 4.5, 9.63], "O79": [0.77, 4.07, 4.46], "O80": [5.13, 5.16, 3.13], "O81": [9.46, 8.28, 8.15], "O82": [4.26, 2.41, 1.27], "O83": [7.54, 1.86, 9.11], "O84": [6.68, 6.8, 1.4], "O85": [0.9, 9.48, -0.3], "O86": [7.26, 10.9, 5.1], "O87": [6.61, 5.03, 5.09], "O88": [9.15, 2.34, 6.62], "O89": [2.61, 4.49, 6.27], "O90": [5.66, 8.41, 3.12], "O91": [1.95, 1.58, 3.46], "O92": [3.05, 0.81, 5.67], "O93": [2.23, 11.33, 0.97], "O94": [5.2, 0.71, 3.31], "O95": [0.23, 1.56, 5.35], "O96": [3.02, 5.78, 8.99], "O97": [1.09, 10.68, 6.47], "O98": [4.92, 5.58, 7.08], "O99": [10.31, 0.84, 0.31], "O100": [0.56, 3.38, 1.78], "O101": [10.72, 9.29, 1.93], "O102": [6.3, 4.62, -0.23], "O103": [8.11, 5.24, 2.87], "O104": [4.79, 9.66, 7.92], "O105": [6.48, 3.09, 1.97], "O106": [8.74, 6.89, 10.13], "O107": [1.59, 2.31, 7.4], "Pt108": [5.06, 5.29, 9.14]}}, "gap_in_hse06_ev": 5.76, "gap_in_r2scan_ev": 4.62, "levels": [{"charges": "+1/0", "above_valence_edge_in_hse06_ev": 1.13, "below_conduction_edge_in_hse06_ev": 4.63, "above_valence_edge_in_r2scan_ev": 0.52}, {"charges": "0/−1", "above_valence_edge_in_hse06_ev": 2.73, "below_conduction_edge_in_hse06_ev": 3.03, "above_valence_edge_in_r2scan_ev": 1.89}, {"charges": "−1/−2", "above_valence_edge_in_hse06_ev": 1.84, "below_conduction_edge_in_hse06_ev": 3.92, "above_valence_edge_in_r2scan_ev": 1.2}, {"charges": "−2/−3", "above_valence_edge_in_hse06_ev": 4.7, "below_conduction_edge_in_hse06_ev": 1.06, "above_valence_edge_in_r2scan_ev": 3.83}, {"charges": "−3/−4", "above_valence_edge_in_hse06_ev": 4.16, "below_conduction_edge_in_hse06_ev": 1.59, "above_valence_edge_in_r2scan_ev": 3.19}, {"charges": "0/−2", "above_valence_edge_in_hse06_ev": 2.28, "below_conduction_edge_in_hse06_ev": 3.47, "above_valence_edge_in_r2scan_ev": 1.55}, {"charges": "−2/−4", "above_valence_edge_in_hse06_ev": 4.43, "below_conduction_edge_in_hse06_ev": 1.33, "above_valence_edge_in_r2scan_ev": 3.51}], "vertical_levels": [{"from_charge": "+1", "to_charge": "0", "above_valence_edge_in_hse06_ev": 2.34, "below_conduction_edge_in_hse06_ev": 3.42}, {"from_charge": "0", "to_charge": "+1", "above_valence_edge_in_hse06_ev": 0.04, "below_conduction_edge_in_hse06_ev": 5.72}, {"from_charge": "0", "to_charge": "−1", "above_valence_edge_in_hse06_ev": 4.89, "below_conduction_edge_in_hse06_ev": 0.86}, {"from_charge": "−1", "to_charge": "0", "above_valence_edge_in_hse06_ev": 0.25, "below_conduction_edge_in_hse06_ev": 5.5}, {"from_charge": "−1", "to_charge": "−2", "above_valence_edge_in_hse06_ev": 3.2, "below_conduction_edge_in_hse06_ev": 2.56}, {"from_charge": "−2", "to_charge": "−1", "above_valence_edge_in_hse06_ev": 0.87, "below_conduction_edge_in_hse06_ev": 4.89}, {"from_charge": "−3", "to_charge": "−2", "above_valence_edge_in_hse06_ev": 2.89, "below_conduction_edge_in_hse06_ev": 2.87}, {"from_charge": "−3", "to_charge": "−4", "above_valence_edge_in_hse06_ev": 5.89, "below_conduction_edge_in_hse06_ev": -0.13, "notes_on_hse06": ["Here it lies within the conduction band."]}, {"from_charge": "−4", "to_charge": "−3", "above_valence_edge_in_hse06_ev": 2.03, "below_conduction_edge_in_hse06_ev": 3.73}], "u_by_charge_in_hse06_ev": {"0": 1.6, "−1": -0.89, "−2": 2.86, "−3": -0.53}, "states_in_hse06": [{"charge": "+1", "unpaired_electrons": 1, "carriers": "on or beside the defect", "lowest_of_the_charges_tried_at_fermi_levels": "below 1.13 eV", "formation_energy_in_r2scan_ev": 10.13, "correction_included_in_hse06_ev": -0.01, "bonds_of_the_added_Pt": "O at 1.91, O at 1.94, O at 1.98, O at 2.00, O at 2.00, O at 2.00 Å", "atoms_with_most_spin": [{"atom": "O43", "spin": 0.64, "from_the_added_atom_angstrom": 1.9, "bonds": "Pt at 1.91, Hf at 2.29, Hf at 2.68 Å"}, {"atom": "Pt108", "spin": 0.23}], "unpaired_electrons_tried_in_either_method": [1, 3, 5], "starts": {"HSE06": 3, "r²SCAN": 17}, "largest_force_ev_per_angstrom": 0.028, "relaxed_positions_of_atoms_that_moved_over_0.15_angstrom": {"Hf10": [7.73, 8.5, 9.28], "Hf29": [8.35, 5.69, 0.59], "O42": [6.44, 3.77, 7.86], "O43": [6.31, 6.25, 8.89], "O46": [2.77, 4.35, 1.19], "O62": [7.04, 8.27, 7.23], "O73": [8.47, 5.5, 7.34], "O74": [4.22, 6.27, 0.5], "O77": [3.92, 3.23, 8.35], "O82": [4.25, 2.34, 1.41], "O84": [6.66, 6.58, 1.31], "O96": [3.2, 5.59, 9.12], "O98": [4.84, 5.75, 6.97], "O102": [5.53, 3.97, -0.65], "O105": [6.54, 3.15, 1.81], "Pt108": [5.02, 4.87, 8.68]}}, {"charge": "0", "unpaired_electrons": 0, "carriers": "on or beside the defect", "lowest_of_the_charges_tried_at_fermi_levels": "above 1.13 eV and below 2.28 eV", "formation_energy_in_r2scan_ev": 10.65, "bonds_of_the_added_Pt": "O at 1.93, O at 1.98, O at 2.00, O at 2.02, O at 2.04, O at 2.07 Å", "unpaired_electrons_tried_in_either_method": [0, 2, 4], "starts": {"HSE06": 1, "r²SCAN": 12}, "largest_force_ev_per_angstrom": 0.012, "relaxed_positions_of_atoms_that_moved_over_0.15_angstrom": {"Hf29": [8.33, 5.68, 0.59], "O42": [6.5, 3.82, 7.89], "O43": [6.46, 6.41, 8.77], "O46": [2.76, 4.35, 1.18], "O74": [4.21, 6.29, 0.53], "O77": [3.94, 3.26, 8.4], "O82": [4.24, 2.35, 1.41], "O84": [6.65, 6.58, 1.32], "O96": [3.19, 5.63, 9.15], "O98": [4.83, 5.72, 6.97], "O102": [5.6, 4.0, -0.62], "O105": [6.54, 3.15, 1.82], "Pt108": [5.05, 4.9, 8.71]}}, {"charge": "−1", "unpaired_electrons": 1, "carriers": "on or beside the defect", "formation_energy_in_r2scan_ev": 12.55, "correction_included_in_hse06_ev": 0.13, "bonds_of_the_added_Pt": "O at 1.88, O at 1.93, O at 1.99, O at 2.04 Å", "atoms_with_most_spin": [{"atom": "Pt108", "spin": 0.61}, {"atom": "O43", "spin": 0.2, "from_the_added_atom_angstrom": 1.9, "bonds": "Pt at 1.93, Hf at 2.13, Hf at 2.21 Å"}, {"atom": "O96", "spin": 0.16, "from_the_added_atom_angstrom": 1.9, "bonds": "Pt at 1.88, Hf at 2.10, Hf at 2.12 Å"}], "unpaired_electrons_tried_in_either_method": [1, 3], "starts": {"HSE06": 1, "r²SCAN": 15}, "largest_force_ev_per_angstrom": 0.046, "relaxed_positions_of_atoms_that_moved_over_0.15_angstrom": {"Hf15": [5.63, 2.65, 9.16], "Hf19": [6.75, 6.11, 6.95], "O40": [3.52, 9.0, 11.01], "O42": [6.58, 3.89, 7.82], "O43": [6.52, 6.46, 9.03], "O60": [5.23, 0.63, 7.1], "O62": [6.98, 8.13, 7.16], "O68": [5.01, 9.92, 5.05], "O74": [4.24, 6.4, 0.11], "O77": [3.79, 3.11, 8.7], "O84": [6.55, 6.51, 1.33], "O90": [5.76, 8.34, 3.0], "O96": [2.76, 5.85, 9.0], "O98": [4.77, 5.72, 7.14], "O102": [6.04, 4.06, -0.33], "Pt108": [4.63, 6.09, 9.1]}}, {"charge": "−2", "unpaired_electrons": 0, "carriers": "on or beside the defect", "lowest_of_the_charges_tried_at_fermi_levels": "above 2.28 eV and below 4.43 eV", "formation_energy_in_r2scan_ev": 13.74, "correction_included_in_hse06_ev": 0.38, "bonds_of_the_added_Pt": "O at 1.94, O at 2.00, O at 2.04, O at 2.07 Å", "unpaired_electrons_tried_in_either_method": [0, 2], "starts": {"HSE06": 1, "r²SCAN": 16}, "largest_force_ev_per_angstrom": 0.031, "relaxed_positions_of_atoms_that_moved_over_0.15_angstrom": {"Hf11": [6.34, 9.94, 6.74], "Hf15": [5.64, 2.68, 9.27], "Hf19": [6.7, 5.95, 7.25], "Hf22": [2.08, 5.82, 10.98], "Hf25": [7.09, 3.65, 3.91], "Hf29": [8.07, 5.62, 0.23], "Hf30": [3.2, 10.55, 6.92], "O42": [6.58, 3.88, 7.89], "O43": [6.73, 6.31, 9.34], "O47": [9.18, 4.17, 1.11], "O49": [9.37, 6.9, 1.5], "O60": [5.19, 0.52, 7.07], "O61": [8.12, 7.69, 4.48], "O62": [6.86, 8.01, 7.27], "O68": [5.01, 9.85, 5.0], "O69": [5.15, 7.1, 4.98], "O77": [3.81, 3.07, 8.76], "O80": [5.16, 5.03, 3.28], "O84": [6.52, 6.39, 1.39], "O87": [6.52, 5.08, 5.34], "O90": [5.81, 8.32, 2.94], "O96": [2.76, 5.8, 9.05], "O98": [4.69, 5.74, 7.2], "O102": [6.21, 4.06, -0.23], "O103": [8.17, 5.24, 3.28], "O104": [4.72, 9.53, 7.97], "O105": [6.47, 3.09, 2.15], "O106": [8.91, 6.92, 10.02], "Pt108": [4.68, 6.07, 9.17]}}, {"charge": "−3", "unpaired_electrons": 1, "carriers": "on or beside the defect", "formation_energy_in_r2scan_ev": 17.57, "correction_included_in_hse06_ev": 0.82, "bonds_of_the_added_Pt": "O at 2.01, O at 2.05, O at 2.24, O at 2.37 Å", "atoms_with_most_spin": [{"atom": "Pt108", "spin": 0.65}, {"atom": "O98", "spin": 0.12, "from_the_added_atom_angstrom": 2.2, "bonds": "Hf at 1.93, Hf at 2.00, Pt at 2.24 Å"}, {"atom": "O74", "spin": 0.12, "from_the_added_atom_angstrom": 2.4, "bonds": "Hf at 2.05, Hf at 2.10, Hf at 2.17, Pt at 2.37 Å"}], "unpaired_electrons_tried_in_either_method": [1, 3], "starts": {"HSE06": 1, "r²SCAN": 17}, "largest_force_ev_per_angstrom": 0.034, "relaxed_positions_of_atoms_that_moved_over_0.15_angstrom": {"Hf5": [5.12, 7.99, 0.98], "Hf11": [6.34, 9.91, 6.73], "Hf15": [5.62, 2.61, 9.21], "Hf19": [6.63, 5.91, 7.28], "Hf22": [2.07, 5.77, 11.02], "Hf24": [4.62, 10.17, 9.93], "Hf25": [7.08, 3.67, 3.91], "Hf26": [3.58, 8.4, 4.42], "Hf29": [8.15, 5.68, 0.23], "Hf30": [3.22, 10.61, 7.0], "O38": [2.78, 10.91, 8.97], "O39": [6.07, 8.74, 10.32], "O41": [2.81, 8.9, 6.17], "O42": [6.58, 3.86, 7.87], "O43": [6.86, 6.31, 9.39], "O46": [2.8, 4.34, 1.26], "O47": [9.22, 4.18, 1.1], "O49": [9.38, 6.93, 1.49], "O50": [7.52, 10.3, 8.37], "O57": [3.59, 8.15, 2.35], "O60": [5.21, 0.52, 7.04], "O61": [8.14, 7.68, 4.46], "O62": [6.85, 7.99, 7.27], "O67": [8.29, 9.41, 2.53], "O68": [5.05, 9.79, 4.95], "O69": [5.11, 7.12, 4.82], "O74": [4.13, 6.26, 0.53], "O77": [3.8, 3.02, 8.65], "O80": [5.22, 4.99, 3.26], "O81": [9.44, 8.29, 7.99], "O83": [7.53, 1.8, 8.94], "O84": [6.55, 6.28, 1.33], "O87": [6.53, 5.12, 5.32], "O90": [6.03, 8.29, 2.75], "O96": [2.85, 5.78, 9.15], "O98": [4.66, 5.71, 7.05], "O102": [6.09, 3.93, -0.26], "O103": [8.19, 5.22, 3.27], "O105": [6.51, 3.08, 2.14], "O106": [8.99, 6.96, 10.01], "Pt108": [4.83, 6.12, 9.25]}}, {"charge": "−4", "unpaired_electrons": 0, "carriers": "on or beside the defect", "lowest_of_the_charges_tried_at_fermi_levels": "above 4.43 eV", "formation_energy_in_r2scan_ev": 20.76, "correction_included_in_hse06_ev": 1.48, "bonds_of_the_added_Pt": "O at 2.00, O at 2.05, Hf at 2.64, Hf at 2.64 Å", "unpaired_electrons_tried_in_either_method": [0, 2], "starts": {"HSE06": 1, "r²SCAN": 14}, "largest_force_ev_per_angstrom": 0.017, "relaxed_positions_of_atoms_that_moved_over_0.15_angstrom": {"Hf9": [2.37, 4.05, 8.25], "Hf11": [6.36, 9.91, 6.71], "Hf15": [5.53, 2.55, 9.01], "Hf19": [6.64, 5.9, 7.28], "Hf22": [2.14, 5.77, 11.01], "Hf24": [4.62, 10.18, 9.96], "Hf25": [7.07, 3.68, 3.85], "Hf26": [3.57, 8.43, 4.47], "Hf29": [8.07, 5.63, 0.12], "Hf30": [3.23, 10.7, 7.05], "Hf34": [8.52, 3.39, 8.03], "O38": [2.78, 10.92, 9.02], "O41": [2.86, 8.98, 6.23], "O42": [6.59, 3.81, 7.76], "O43": [6.92, 6.26, 9.27], "O46": [2.77, 4.36, 1.39], "O47": [9.23, 4.21, 1.02], "O49": [9.41, 6.93, 1.54], "O50": [7.54, 10.27, 8.36], "O55": [2.65, 6.56, 4.71], "O57": [3.66, 8.35, 2.42], "O58": [5.57, 10.4, 1.24], "O60": [5.28, 0.52, 7.0], "O61": [8.15, 7.67, 4.48], "O62": [6.82, 7.98, 7.25], "O67": [8.31, 9.44, 2.57], "O68": [5.09, 9.79, 4.93], "O69": [5.11, 7.14, 4.78], "O73": [8.68, 5.35, 7.23], "O74": [4.04, 6.41, 0.78], "O77": [3.83, 2.63, 8.04], "O80": [5.25, 5.0, 3.23], "O81": [9.43, 8.25, 8.0], "O83": [7.5, 1.79, 8.91], "O84": [6.55, 6.3, 1.28], "O87": [6.55, 5.12, 5.28], "O90": [6.12, 8.31, 2.72], "O96": [2.96, 5.84, 9.12], "O98": [4.7, 5.69, 7.05], "O102": [6.24, 4.06, -0.39], "O103": [8.19, 5.22, 3.23], "O106": [9.0, 6.96, 10.06], "O107": [1.42, 2.42, 7.35], "Pt108": [4.63, 4.92, 9.74]}}]}